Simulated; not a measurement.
{"formula": "Sc4FePt3", "space_group": "P4/mmm", "property": "orbital make-up of the electronic states", "method": {"name": "r²SCAN, with Löwdin's projections of the states", "program": "our DFT code", "known_error": "In our tests on 61 crystals, our DFT code and VASP agreed within 0.05 eV on a centre and 1 point on a share nine times in ten, but another choice of orbitals often changes a share by 10 to 60% of itself, and typically moves a centre by 0.1 eV, or by 0.3 for an early metal's d and 0.7 for a metal's p."}, "notes": ["Our DFT code projects the states on free atoms' orbitals, made orthogonal by Löwdin's method, and our own script averages over energy, so counts and shares are approximate.", "A shell's centre is the mean energy of the middle 80% of its filled states, over all its element's atoms, and its marks are the means around their 10% and 90% points. Its count includes its share of the bonds, so a formally empty shell has one too.", "Energies are from the Fermi level, and states are counted down to −12 eV, or −17 for Sc 3d. A shell may have gaps between its marks, so its centre is a mean and needn't be a level. Weight in a distant band can pull a mark far out, and the centre too.", "Densities of states are of both spins, and are converged to about 5%, except beside narrow peaks and in dips. Those at the Fermi level are averaged over about 0.1 eV, so beside a steep edge they take in its tail.", "The rest of the states lies in shells that aren't named, such as most elements' outer s, or in no orbital, as between the atoms. Most metals' empty p shells aren't projected on, so their neighbours' counts and shares take in part of that weight.", "The d shell of Sc is wide enough to take in part of the neighbours' states, so its weight in the filled states and at the Fermi level can be too high.", "These states are calculated without spin–orbit coupling, which would split Pt 5d.", "The remaining notes are on the crystal's structure and ground state.", "r²SCAN puts the magnetic metals Cr, Fe and Co too low in energy beside many of their compounds, so one that has been made can seem unstable, most of all where that element is among its competing phases.", "r²SCAN can give a metal moments that are too large, or that the real one lacks, and can choose the wrong order."], "structure": {"cell": {"a": 3.292, "c": 12.83}, "sites": [["Sc", "2g", 0, 0, 0.1213], ["Sc", "2g", 0, 0, 0.3734], ["Fe", "1c", 0.5, 0.5, 0], ["Pt", "1d", 0.5, 0.5, 0.5], ["Pt", "2h", 0.5, 0.5, 0.2514]], "relaxed_in": "r²SCAN", "starting_structure": "a guess, made by putting other elements into a known structure and scaling its cell"}, "values": {"filled_shells": {"Sc 3d": {"electrons_per_atom": 1.9, "centre_eV": -2.57, "lower_mark_eV": -5.1, "upper_mark_eV": -0.4}, "Fe 3d": {"electrons_per_atom": 6.8, "centre_eV": -1.85, "lower_mark_eV": -3.1, "upper_mark_eV": -0.3}, "Pt 5d": {"electrons_per_atom": 9.0, "centre_eV": -3.87, "lower_mark_eV": -5.0, "upper_mark_eV": -2.4}}, "states_at_the_fermi_level_per_eV_per_atom": 0.68, "mean_states_per_eV_per_atom_in_ranges_from_the_fermi_level": {"−1.5 to 0 eV": 0.65, "−0.3 to 0 eV": 0.76, "0 to 0.3 eV": 0.64, "0 to 1.5 eV": 0.86}, "shares_at_the_fermi_level_percent": {"Sc 3d": 35, "Fe 3d": 32, "Pt 5d": 10, "the rest": 22}, "states_at_the_fermi_level_per_eV_per_atom_of_its_element": {"Sc 3d": 0.48, "Fe 3d": 1.77, "Pt 5d": 0.19}}, "ground_state": {"method": "r²SCAN", "program": "our DFT code", "energy_above_hull_meV_per_atom": 78, "magnetic_order": "ferromagnetic"}, "notes_on_the_results": {"notes": ["Within 1.5 eV of the Fermi level the density of states, per eV and atom and averaged over about 0.1 eV, is highest (1.42) at the upper end of that range. Within 1.5 eV of the Fermi level it is lowest (0.34) at the lower end of that range."]}, "run_times": {"this_property": ["Our DFT code, r²SCAN single point with density of states (8 atoms, 363 k-points, 2,000-point k-mesh for the density of states, spin-polarised): 45 s on 16 vCPUs (AMD EPYC)."]}}